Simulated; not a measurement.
{"formula": "ZnAlB", "space_group": "P-3m1", "property": "orbital make-up of the electronic states", "method": {"name": "r²SCAN, with Löwdin's projections of the states", "program": "our DFT code", "known_error": "In our tests on 61 crystals, our DFT code and VASP agreed within 0.05 eV on a centre and 1 point on a share nine times in ten, but another choice of orbitals often changes a share by 10 to 60% of itself, and typically moves a centre by 0.1 eV, or by 0.3 for an early metal's d and 0.7 for a metal's p."}, "notes": ["Our DFT code projects the states on free atoms' orbitals, made orthogonal by Löwdin's method, and our own script averages over energy, so counts and shares are approximate.", "A shell's centre is the mean energy of the middle 80% of its filled states, over all its element's atoms, and its marks are the means around their 10% and 90% points. Its count includes its share of the bonds, so a formally empty shell has one too.", "In our tests against measurement (in arXiv:1505.05245 and arXiv:2007.11150), r²SCAN put the d states of Zn and Cd 1.6 to 3.2 eV too high.", "Energies are from the Fermi level, and states are counted down to −17 eV. A shell may have gaps between its marks, so its centre is a mean and needn't be a level. Weight in a distant band can pull a mark far out, and the centre too.", "Densities of states are of both spins, and are converged to about 5%, except beside narrow peaks and in dips. Those at the Fermi level are averaged over about 0.1 eV, so beside a steep edge they take in its tail."], "caution": "Some of these results are doubtful; see the notes after them.", "values": {"filled_shells": {"Zn 3d": {"electrons_per_atom": 10.0, "centre_eV": -7.76, "lower_mark_eV": -8.3, "upper_mark_eV": -7.3}, "Al 3p": {"electrons_per_atom": 2.1, "centre_eV": -5.27, "lower_mark_eV": -11.4, "upper_mark_eV": -1.0}, "B 2p": {"electrons_per_atom": 2.8, "centre_eV": -5.8, "lower_mark_eV": -11.2, "upper_mark_eV": -1.6}}, "states_at_the_fermi_level_per_eV_per_atom": 0.19, "mean_states_per_eV_per_atom_in_ranges_from_the_fermi_level": {"−1.5 to 0 eV": 0.24, "−0.3 to 0 eV": 0.22, "0 to 0.3 eV": 0.16, "0 to 1.5 eV": 0.2}, "shares_at_the_fermi_level_percent": {"Al 3p": 30, "B 2p": 17, "Zn 3d": 1, "the rest": 52}, "states_at_the_fermi_level_per_eV_per_atom_of_its_element": {"Zn 3d": 0.008, "Al 3p": 0.17, "B 2p": 0.1}}, "structure": {"cell": {"a": 2.97, "c": 9.443}, "sites": [["Zn", "2d", "1/3", "2/3", 0.1052], ["Al", "2c", 0, 0, 0.3249], ["B", "2d", "1/3", "2/3", 0.5068]], "relaxed_in": "r²SCAN", "starting_structure": "a calculated one from the Alexandria database"}, "ground_state": {"method": "r²SCAN", "program": "our DFT code", "energy_above_hull_meV_per_atom": 50, "magnetic_order": "none"}, "notes_on_the_results": {"notes": ["Within 1.5 eV of the Fermi level the density of states, per eV and atom and averaged over about 0.1 eV, is highest (0.27) at −1.10 eV. Within 1.5 eV of the Fermi level it is lowest (0.15) at +0.25 eV.", "The rest of the states lies in shells that aren't named, such as most elements' outer s, or in no orbital, as between the atoms. At the Fermi level it is so large that the named shells are a poor description. Most metals' empty p shells aren't projected on, so their neighbours' counts and shares take in part of that weight."]}, "run_times": {"this_property": ["Our DFT code, r²SCAN single point with density of states (6 atoms, 784 k-points, 4,375-point k-mesh for the density of states): 25 s on 4 vCPUs (AMD EPYC)."]}}